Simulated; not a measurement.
{"material": "amorphous SiO₂/largely crystalline HfO₂ with an oxide layer of 75% Sc and 25% Ti", "family": "dipole layers between amorphous silica and largely crystalline hafnia", "design": {"dopant": "Ti", "codopant": "Sc", "share": 75}, "added_cations_1e14_per_cm2": {"Sc": 5.44, "Ti": 1.81}, "method": "Learned potentials made this structure. NEP89 quenched the two films, and PET-MAD relaxed them, and then, with every mass set to 25 u, melted the middle of the stack at 5000 K, held it at 3200 K for 4.5 ps, cooled it to 1400 K in 9 ps and then to 100 K, and relaxed it. r²SCAN at 500 eV (PAW, Γ point, dipole correction) then relaxed it for up to 12 steps, towards 0.12 eV/Å. Atoms tagged 0 stayed where the potentials put them, and those tagged 2 moved as one body. The undoped stacks' and crystalline oxides' values were calculated beforehand in the DFT code, with the same PAW files. A threshold shift is the vacuum step of a blank, which is the same stack with a layer of HfO₂, less this stack's.", "check_against_measurements": "This method missed its check: for six elements, differences between mean shifts were 0.32 V off, where 0.25 was allowed and predicting no change gives 0.44. That supports a large change's direction, and not its size. The other quantities are unchecked. Measured with Sc alone, in other stacks: −0.05 V for a whole film of its oxide, with fixed charge taken out (Adachi et al., ECS Transactions 11(4), 157, 2007). Measured with Ti alone, in other stacks: about +0.25 V for 1 nm of its oxide (Maeng et al., Applied Physics Letters 96, 082905, 2010).", "limits": "There is no silicon channel, gate metal or fixed charge, and the layer was put at the interface by hand. The potentials have no explicit long-range electrostatics. PET-MAD's energies favour large dipoles more than r²SCAN's do, so it probably exaggerates differences between layers. The slab's free faces can set its gap. The melt's height is fixed by an assumed volume for each oxide, which the added thickness mostly repeats.", "note": "This is one small glass. Its step scatters from glass to glass by 0.6 to 1.2 V, depending on the layer, so only the mean of many is a prediction. A state's shares are as the DFT code divides it among the atoms, and another division would give other shares.", "zero_of_the_shifts": "The blank only adds HfO₂ to HfO₂, which should shift nothing, yet its vacuum step lies 0.26 ± 0.05 V from that of the stack with no layer, for an unknown cause. So the zero of these shifts is unsure by about that much, and those from the blank were mostly more negative than the measured ones. This layer's mean shift is negative from the blank and positive from the stack with no layer, so the calculation doesn't show which way it moves a threshold.", "threshold_shift_of_all_cells_V": {"mean": -0.134, "standard_error": 0.06, "cells": 128, "mean_from_the_stack_with_no_layer": 0.131}, "r2SCAN": {"vacuum_step_hafnia_less_silica_eV": -0.917, "slab_gap_eV": 3.504, "highest_filled_state_shares": {"O": 0.93, "Si": 0.0, "Hf": 0.04, "Sc": 0.02, "Ti": 0.0}, "lowest_empty_state_shares": {"O": 0.21, "Si": 0.0, "Hf": 0.01, "Sc": 0.07, "Ti": 0.71}, "threshold_shift_V": -0.466, "largest_force_left_eV_per_angstrom": 0.093, "dopants": {"Sc": {"effective_coordination_number": 5.03, "oxygen_bond_angstrom": 2.089, "share_of_its_oxygens_on_Si": 0.24, "share_of_its_oxygens_on_Hf": 0.84}, "Ti": {"effective_coordination_number": 4.01, "oxygen_bond_angstrom": 1.835, "share_of_its_oxygens_on_Si": 0.38, "share_of_its_oxygens_on_Hf": 0.5}}, "Si_O_Si_bridges": 42, "oxygens_on_one_Si": 12, "O_O_bonds": 0}, "structure_from_the_learned_potentials": {"cell_angstrom": [10.5, 10.5, 29.0], "elements": "O O O O O O O O Si O Si O O O Si O Si O O Si O Si O O Si Si Si O O O Si O O O Si O Si O O O Si O O O O O O O O Si Si Si Si O Si O O O O Si O O Si O Si O Si O O O Si Si Hf O O Hf Hf O O O O Hf O O O O O Hf O Hf O O O O Hf O O Hf O Hf O Hf O O O O O O Hf O O O O Hf Hf Hf O Hf O O Hf O O O Hf O Hf O O O Hf Hf O O Hf O Hf O O O Hf O Hf O O O Sc O O Ti Sc Ti O Sc O O Sc O O Sc O Sc O O O", "tags": "001010101101101100101000000111100101010101101000101000101111001110101011212122221212212111121121211212122211222212112122112122122122112111121211111111111111111111111", "positions_angstrom": [[5.346, 7.885, 5.633], [6.791, 5.822, 6.034], [6.636, 8.742, 9.611], [0.037, 2.566, 6.849], [6.632, 5.903, 12.377], [3.437, 4.273, 8.268], [9.633, 10.098, 12.772], [1.665, 0.792, 5.881], [3.756, 7.687, 11.812], [6.29, 0.861, 10.331], [1.586, 2.216, 6.643], [7.322, 4.926, 10.1], [10.209, 8.178, 11.044], [2.336, 8.826, 7.38], [7.214, 10.293, 9.512], [3.74, 6.074, 12.168], [7.77, 0.373, 6.482], [4.191, 5.452, 6.01], [5.927, 3.298, 11.556], [1.474, 7.513, 7.856], [4.442, 1.248, 12.18], [8.383, 5.905, 6.303], [7.542, 0.557, 8.077], [5.347, 9.317, 7.83], [9.937, 8.491, 6.093], [5.214, 8.133, 8.944], [2.143, 9.734, 6.018], [1.669, 5.501, 13.92], [4.421, 8.45, 13.076], [4.312, 7.934, 10.284], [8.649, 4.636, 13.971], [5.153, 6.782, 8.029], [8.458, 3.424, 8.169], [2.375, 1.387, 14.399], [2.932, 2.97, 9.083], [1.781, 3.541, 10.054], [5.375, 6.476, 6.432], [7.882, 8.265, 12.158], [8.534, 5.994, 7.928], [2.184, 8.139, 11.805], [9.028, 3.075, 6.671], [8.914, 0.204, 18.287], [9.874, 4.632, 9.911], [8.937, 9.77, 6.183], [0.996, 5.854, 11.363], [9.098, 7.178, 5.557], [3.725, 9.862, 5.577], [1.899, 6.135, 7.076], [0.504, 3.496, 12.235], [8.52, 4.809, 9.039], [7.546, 7.047, 13.136], [2.922, 4.879, 6.837], [5.168, 9.394, 6.201], [10.449, 7.977, 7.548], [9.068, 9.197, 11.564], [0.84, 8.941, 5.314], [2.114, 8.214, 14.988], [2.33, 0.778, 17.589], [8.603, 10.144, 10.352], [3.247, 5.369, 13.549], [6.382, 10.398, 5.768], [2.355, 1.893, 8.03], [1.086, 7.378, 10.894], [4.183, 2.321, 9.827], [5.255, 1.922, 10.954], [8.192, 1.866, 5.974], [0.64, 4.337, 10.888], [2.261, 3.598, 6.046], [1.664, 7.327, 9.407], [8.988, 4.465, 5.819], [9.536, 0.301, 14.232], [7.014, 4.492, 11.629], [3.944, 2.38, 23.26], [9.13, 8.045, 16.978], [2.655, 4.133, 23.631], [5.364, 7.713, 18.242], [1.279, 4.132, 22.161], [0.157, 9.382, 21.864], [7.936, 5.875, 21.67], [7.931, 9.377, 21.669], [0.097, 6.213, 16.224], [3.941, 9.38, 23.261], [3.836, 9.98, 15.745], [5.41, 5.881, 21.863], [5.095, 7.63, 23.682], [9.47, 5.337, 18.51], [2.683, 9.38, 21.678], [6.494, 2.946, 16.112], [10.439, 2.595, 18.581], [1.102, 3.135, 14.11], [10.268, 1.693, 14.248], [7.901, 7.628, 23.622], [5.805, 1.918, 17.72], [6.8, 6.276, 17.745], [1.278, 7.633, 22.162], [5.193, 4.332, 16.456], [2.65, 0.63, 23.632], [2.206, 9.383, 19.39], [1.244, 8.847, 17.697], [3.947, 5.88, 23.259], [7.025, 0.758, 20.004], [6.53, 4.131, 22.156], [8.274, 2.943, 17.167], [10.342, 7.632, 23.686], [5.097, 4.13, 23.683], [2.653, 7.633, 23.634], [10.292, 9.822, 15.339], [1.58, 5.541, 17.979], [9.19, 9.38, 23.253], [2.687, 5.884, 21.677], [0.159, 2.382, 21.864], [5.406, 9.382, 21.866], [1.231, 0.505, 20.063], [9.191, 2.381, 23.254], [8.385, 9.717, 16.594], [1.912, 2.225, 19.204], [5.093, 0.631, 23.685], [5.114, 2.799, 19.507], [7.9, 0.633, 23.618], [10.34, 0.631, 23.682], [0.104, 7.147, 18.112], [8.049, 0.332, 14.914], [7.902, 4.133, 23.631], [9.122, 7.722, 19.544], [6.523, 0.632, 22.153], [7.933, 2.389, 21.67], [7.859, 9.395, 19.577], [0.162, 5.883, 21.869], [10.344, 4.129, 23.684], [3.891, 1.252, 19.52], [1.276, 0.632, 22.16], [9.191, 5.879, 23.256], [3.363, 3.492, 18.317], [1.481, 4.023, 20.131], [6.525, 7.632, 22.152], [4.017, 6.277, 18.271], [2.833, 5.435, 19.663], [4.062, 9.214, 18.708], [1.578, 7.511, 19.934], [2.685, 2.378, 21.679], [7.866, 5.915, 19.416], [5.407, 2.382, 21.865], [8.505, 2.204, 18.96], [7.125, 3.87, 19.692], [3.351, 3.714, 13.516], [5.373, 1.877, 14.883], [0.492, 6.969, 14.588], [8.992, 6.243, 13.561], [6.73, 9.342, 17.81], [3.966, 1.932, 13.787], [3.147, 4.791, 16.771], [3.94, 8.357, 14.895], [7.335, 4.55, 14.938], [10.41, 4.232, 16.996], [6.564, 7.698, 19.986], [9.882, 4.121, 14.836], [4.354, 0.436, 17.618], [5.051, 7.782, 16.273], [8.253, 3.936, 12.547], [1.746, 10.115, 16.016], [6.925, 7.449, 14.531], [6.08, 6.075, 15.751], [4.417, 4.36, 20.365], [1.645, 3.632, 16.053], [4.043, 6.027, 14.814]]}, "structure_after_r2SCAN": {"cell_angstrom": [10.5, 10.5, 29.0], "elements": "O O O O O O O O Si O Si O O O Si O Si O O Si O Si O O Si Si Si O O O Si O O O Si O Si O O O Si O O O O O O O O Si Si Si Si O Si O O O O Si O O Si O Si O Si O O O Si Si Hf O O Hf Hf O O O O Hf O O O O O Hf O Hf O O O O Hf O O Hf O Hf O Hf O O O O O O Hf O O O O Hf Hf Hf O Hf O O Hf O O O Hf O Hf O O O Hf Hf O O Hf O Hf O O O Hf O Hf O O O Sc O O Ti Sc Ti O Sc O O Sc O O Sc O Sc O O O", "tags": "001010101101101100101000000111100101010101101000101000101111001110101011212122221212212111121121211212122211222212112122112122122122112111121211111111111111111111111", "positions_angstrom": [[5.346, 7.885, 5.633], [6.791, 5.822, 6.034], [6.65, 8.719, 9.585], [0.037, 2.566, 6.849], [6.6, 5.837, 12.36], [3.437, 4.273, 8.268], [9.607, 9.984, 12.775], [1.665, 0.792, 5.881], [3.757, 7.651, 11.799], [6.272, 0.827, 10.309], [1.586, 2.216, 6.643], [7.309, 4.887, 10.082], [10.214, 8.149, 10.999], [2.336, 8.826, 7.38], [7.215, 10.277, 9.503], [3.727, 6.036, 12.131], [7.77, 0.373, 6.482], [4.191, 5.452, 6.01], [5.917, 3.242, 11.544], [1.474, 7.513, 7.856], [4.423, 1.18, 12.156], [8.383, 5.905, 6.303], [7.542, 0.557, 8.077], [5.347, 9.317, 7.83], [9.937, 8.491, 6.093], [5.214, 8.133, 8.944], [2.143, 9.734, 6.018], [1.667, 5.445, 13.892], [4.43, 8.404, 13.058], [4.317, 7.932, 10.279], [8.646, 4.581, 13.926], [5.153, 6.782, 8.029], [8.458, 3.424, 8.169], [2.355, 1.346, 14.362], [2.932, 2.97, 9.083], [1.764, 3.544, 10.022], [5.375, 6.476, 6.432], [7.866, 8.176, 12.076], [8.534, 5.994, 7.928], [2.188, 8.118, 11.797], [9.028, 3.075, 6.671], [8.908, 0.163, 18.242], [9.876, 4.659, 9.897], [8.937, 9.77, 6.183], [0.997, 5.844, 11.356], [9.098, 7.178, 5.557], [3.725, 9.862, 5.577], [1.899, 6.135, 7.076], [0.501, 3.475, 12.201], [8.52, 4.809, 9.039], [7.529, 6.988, 13.092], [2.922, 4.879, 6.837], [5.168, 9.394, 6.201], [10.449, 7.977, 7.548], [9.052, 9.136, 11.531], [0.84, 8.941, 5.314], [2.103, 8.15, 14.953], [2.34, 0.742, 17.545], [8.598, 10.124, 10.346], [3.243, 5.321, 13.514], [6.382, 10.398, 5.768], [2.355, 1.893, 8.03], [1.095, 7.362, 10.881], [4.167, 2.306, 9.83], [5.234, 1.874, 10.946], [8.192, 1.866, 5.974], [0.636, 4.334, 10.872], [2.261, 3.598, 6.046], [1.685, 7.31, 9.398], [8.988, 4.465, 5.819], [9.521, 0.268, 14.193], [7.001, 4.436, 11.607], [3.961, 2.344, 23.213], [9.164, 8.026, 16.906], [2.672, 4.097, 23.583], [5.359, 7.668, 18.2], [1.296, 4.095, 22.113], [0.174, 9.346, 21.817], [7.953, 5.839, 21.623], [7.948, 9.34, 21.622], [0.083, 6.164, 16.171], [3.958, 9.344, 23.214], [3.828, 9.934, 15.711], [5.427, 5.844, 21.816], [5.112, 7.594, 23.634], [9.469, 5.308, 18.458], [2.7, 9.344, 21.631], [6.483, 2.905, 16.067], [10.428, 2.56, 18.539], [1.097, 3.091, 14.071], [10.242, 1.663, 14.128], [7.918, 7.592, 23.575], [5.791, 1.877, 17.665], [6.811, 6.25, 17.69], [1.295, 7.596, 22.115], [5.204, 4.297, 16.42], [2.667, 0.594, 23.585], [2.216, 9.35, 19.345], [1.268, 8.804, 17.649], [3.964, 5.844, 23.211], [7.025, 0.72, 19.958], [6.547, 4.095, 22.108], [8.259, 2.893, 17.12], [10.358, 7.596, 23.638], [5.114, 4.094, 23.636], [2.67, 7.597, 23.587], [10.298, 9.839, 15.319], [1.579, 5.505, 17.922], [9.206, 9.344, 23.206], [2.704, 5.848, 21.63], [0.176, 2.346, 21.817], [5.422, 9.346, 21.818], [1.251, 0.476, 20.016], [9.208, 2.345, 23.207], [8.377, 9.68, 16.548], [1.91, 2.192, 19.142], [5.11, 0.595, 23.638], [5.119, 2.768, 19.466], [7.916, 0.596, 23.571], [10.357, 0.595, 23.635], [0.112, 7.114, 18.058], [8.037, 0.301, 14.876], [7.919, 4.097, 23.584], [9.118, 7.694, 19.476], [6.54, 0.596, 22.106], [7.95, 2.353, 21.623], [7.854, 9.358, 19.528], [0.179, 5.847, 21.822], [10.361, 4.093, 23.637], [3.902, 1.214, 19.475], [1.293, 0.595, 22.113], [9.208, 5.843, 23.209], [3.362, 3.45, 18.268], [1.485, 3.987, 20.074], [6.542, 7.596, 22.105], [4.023, 6.227, 18.224], [2.831, 5.397, 19.62], [4.066, 9.169, 18.66], [1.59, 7.476, 19.888], [2.702, 2.342, 21.631], [7.875, 5.89, 19.366], [5.424, 2.346, 21.818], [8.496, 2.163, 18.914], [7.13, 3.838, 19.645], [3.357, 3.668, 13.467], [5.355, 1.828, 14.853], [0.487, 6.918, 14.546], [8.975, 6.185, 13.512], [6.729, 9.291, 17.756], [3.948, 1.882, 13.759], [3.144, 4.755, 16.734], [3.928, 8.308, 14.871], [7.331, 4.501, 14.888], [10.404, 4.201, 16.951], [6.558, 7.662, 19.939], [9.875, 4.072, 14.794], [4.359, 0.399, 17.575], [5.044, 7.733, 16.236], [8.25, 3.879, 12.504], [1.748, 10.059, 15.987], [6.924, 7.42, 14.484], [6.078, 6.038, 15.71], [4.418, 4.326, 20.318], [1.63, 3.59, 16.014], [4.039, 5.973, 14.774]]}, "run_times": ["melt and quench of 2 cells with the learned potential PET-MAD, 64 runs (165 atoms): 2,443 to 5,454 s each on 4 vCPUs (AMD EPYC, Intel Xeon).", "r²SCAN relaxation, 128 runs (165 atoms): 82 to 1,142 s each on 16 vCPUs (AMD EPYC, Intel Xeon).", "HSE06 single point, 4 runs (165 atoms): 401 to 666 s each on 16 vCPUs (AMD EPYC)."]}